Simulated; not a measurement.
{"formula": "Mg7Cu", "space_group": "P-6m2", "property": "electric field gradients and quadrupole couplings", "method": {"name": "r²SCAN", "program": "dft", "known_error": "In our tests on 74 crystals, 83 quadrupole couplings of various elements lay typically 10% from the measured ones, and within 25% four times in five, though small ones can be far off."}, "notes": ["The gradients are for atoms at rest. Vzz is the tensor's principal value of largest size. A coupling is the size of eQVzz/h, for the isotope's tabulated quadrupole moment Q (Stone, IAEA, INDC(NDS)-0833, 2021). A site's number counts its element's sites in the structure's order."], "caution": "Some of these results are doubtful; see the notes after them.", "values": {"sites": {"Mg1": {"Vzz_1e21_V_per_m2": 0.0}, "Mg2": {"Vzz_1e21_V_per_m2": -0.05, "asymmetry": 0.68, "isotope": "25Mg", "quadrupole_coupling_size_MHz": 0.24, "highest_NQR_line_MHz": 0.067}, "Mg3": {"Vzz_1e21_V_per_m2": -0.14, "asymmetry": 0.62, "isotope": "25Mg", "quadrupole_coupling_size_MHz": 0.656, "highest_NQR_line_MHz": 0.185}, "Cu": {"Vzz_1e21_V_per_m2": -0.2, "asymmetry": 0.0, "Vzz_axis": "along c", "isotope": "63Cu", "quadrupole_coupling_size_MHz": 1.05, "highest_NQR_line_MHz": 0.526}}}, "structure": {"cell": {"a": 6.173, "c": 4.958}, "sites": [["Mg", "1a", 0, 0, 0], ["Mg", "3j", 0.4942, 0.5058, 0], ["Mg", "3k", 0.8338, 0.1662, 0.5], ["Cu", "1d", "1/3", "2/3", 0.5]], "relaxed_in": "r²SCAN", "starting_structure": "a calculated one from the Alexandria database"}, "ground_state": {"method": "r²SCAN", "program": "dft", "energy_above_hull_meV_per_atom": 73, "magnetic_order": "none"}, "notes_on_the_results": {"notes": ["At Cu, a coarser mesh of k-points changes the gradient by 19%.", "By Löwdin's projections, Cu's d orbitals hold 9.86 electrons, and dxy + dx²−y² − (dxz + dyz)/2 − dz² is +0.01, with z along the axis of Vzz. These counts move charge from anions to cations, so they compare only between sites with like neighbours, and to about 0.03 electron. A positive imbalance makes Vzz more positive, but uneven p orbitals, which aren't counted, often outweigh it.", "At Mg1, Vzz is under 0.005 in size, and is counted as zero.", "At Mg2 and Mg3, a coarser mesh of k-points may change the gradient by up to a quarter, or by 0.04 × 10²¹ V/m² where it is small."]}, "run_times": {"this_property": ["r²SCAN single point with electric field gradients (8 atoms, 2,873 k-points): 11 s on 16 vCPUs (AMD EPYC).", "r²SCAN single point with electric field gradients (8 atoms, 1,573 k-points): 24 s on 4 vCPUs (AMD EPYC).", "r²SCAN single point (8 atoms, 640 k-points): 20 s on 4 vCPUs (AMD EPYC).", "Together these used 5.9 vCPU-minutes."]}}